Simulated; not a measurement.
{"formula": "Ca2PbCl6", "space_group": "P-31m", "property": "relaxed structure and formation energy", "method": {"name": "r²SCAN+rVV10", "program": "dft"}, "notes": ["A learned potential took the relaxation's first steps, and DFT finished it. No distortion of lower symmetry was looked for, except any that an order of spins or orbitals brings, so the crystal may be unstable against one.", "The values with spin–orbit coupling rest on a further run, with no atom moved. All the others leave it out. In our tests on four compounds of Pb, formation energies lay 0.12 eV per atom below measured enthalpies on average without the coupling, and 0.03 below with it.", "The hull is built from a list of measured and predicted phases of these elements, in the same method. Most of those were relaxed by a learned potential and then loosely by DFT, which in a few left the potential's cell as it was.", "Without spin–orbit coupling, which lowers free atoms of Tl, Pb, Bi and Po, the cohesive energy is too high.", "The formation energy is relative to fcc Ca, fcc Pb and Cl₂ molecules.", "Our list of phases has no other structure of this formula, so none was compared.", "Without spin–orbit coupling, the gap in r²SCAN+rVV10 of a halide of Tl or Pb is typically about 10% too narrow.", "With spin–orbit coupling a gap in r²SCAN+rVV10 is usually too narrow, so it needn't be nearer the real one than the gap without."], "structure": {"cell": {"a": 6.997, "c": 6.094}, "sites": [["Ca", "2c", "1/3", "2/3", 0], ["Pb", "1b", 0, 0, 0.5], ["Cl", "6k", 0.3494, 0, 0.2447]], "relaxed_in": "r²SCAN+rVV10", "before_relaxation": {"source": "a calculated one from the Alexandria database", "space_group": "P-31m", "cell": {"a": 7.069, "c": 6.249}, "sites": [["Ca", "2c", "1/3", "2/3", 0], ["Pb", "1b", 0, 0, 0.5], ["Cl", "6k", 0.3465, 0, 0.2398]]}}, "values": {"formation_energy_eV_per_atom": -2.324, "energy_above_hull_meV_per_atom": 36, "cohesive_energy_eV_per_atom": 4.04, "band_gap_eV": 4.65, "gap_is_direct": true, "least_direct_gap_eV": 4.65, "density_g_per_cm3": 3.21, "volume_Å3_per_atom": 28.71, "magnetic_order": "none", "formation_energy_with_spin_orbit_eV_per_atom": -2.288, "band_gap_with_spin_orbit_eV": 3.67, "least_direct_gap_with_spin_orbit_eV": 3.74, "dimensions_of_bonding": 3, "is_polar": false, "nearest_neighbours_Å": {"Ca–Cl": 2.72, "Pb–Cl": 2.9}, "neighbours": {"Ca": "6 Cl at 2.72 Å [CaCl₆ octahedron, angles 84 to 93°]", "Pb": "6 Cl at 2.90 Å [PbCl₆ octahedron, angles 86 to 94°]", "Cl": "2 Ca at 2.72 Å and 1 Pb at 2.90 Å"}, "lowest_mixture_of_other_formulas": [{"formula": "CaCl2", "space_group": "Pbca", "share_of_atoms": 0.667, "formation_energy_eV_per_atom": -2.808, "structure_is_by_analogy": true}, {"formula": "PbCl2", "space_group": "Pnma", "share_of_atoms": 0.333, "formation_energy_eV_per_atom": -1.464, "structure_is_from": "the Materials Project"}], "energy_above_that_mixture_meV_per_atom": 36}, "notes_on_the_results": {"notes": ["Through its 6 Cl, Ca shares edges with 3 Ca, and corners with 6 Pb. Through its 6 Cl, Pb shares corners with 12 Ca.", "The CaCl₂ in the mixture lies 10 meV per atom below a measured form, which is in space group Pnnm (COD 1011280).", "The relaxed crystal is itself among the listed phases, one from Alexandria.", "No moments survive from a start with parallel spins.", "The band gap is direct, at A."], "on_the_method": {"known_error": "On compounds with a large volume per atom in our tests, it missed measured formation enthalpies by 0.06 eV per atom and volumes by 1.7% on average. Its competing phases and elements may have used any of our builds. Put on one zero, their energies agreed within 0.13 meV per atom in nine of ten, but about one magnetic run in fifty ended in another state."}}, "run_times": {"relaxation_and_ground_state": ["The learned potential PET-MAD, first guess at the structure, which DFT may not use (9 atoms): 17 s on 4 vCPUs (AMD EPYC).", "r²SCAN+rVV10 single point, 3 runs (9 atoms): from 5 s (36 k-points) to 14 s (4×4×4 k-mesh, spin-polarised) on 4 vCPUs, summing to 31 s.", "r²SCAN+rVV10 relaxation (9 atoms, 4×4×4 k-mesh, 5 steps): 16 s on 4 vCPUs (Intel Xeon).", "r²SCAN+rVV10 single point with band energies, 2 runs (9 atoms, 4×4×4 k-mesh): 12 s (bands at 48 k-points) and 21 s (bands at 24 k-points) on 4 vCPUs.", "r²SCAN+rVV10+SOC single point with band energies, 2 runs (9 atoms, 36 k-points): 5 s (bands at 7 k-points) and 5 s (with a search for the band edges over many further k-points) on 16 vCPUs (AMD EPYC).", "Together these used 9.1 vCPU-minutes."]}}